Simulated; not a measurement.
{"material": "amorphous SiO₂/largely crystalline HfO₂ with an oxide layer of 75% Yb and 25% Ba", "family": "dipole layers between amorphous silica and largely crystalline hafnia", "design": {"dopant": "Ba", "codopant": "Yb", "share": 75}, "added_cations_1e14_per_cm2": {"Ba": 1.81, "Yb": 5.44}, "method": "Learned potentials made this structure. NEP89 quenched the two films, and PET-MAD relaxed them, and then, with every mass set to 25 u, melted the middle of the stack at 5000 K, held it at 3200 K for 4.5 ps, cooled it to 1400 K in 9 ps and then to 100 K, and relaxed it. r²SCAN in VASP at 420 eV (PAW, Γ point, dipole correction) then relaxed it for up to 12 steps, towards 0.12 eV/Å. Atoms tagged 0 stayed where the potentials put them, and those tagged 2 moved as one body. A threshold shift is the vacuum step of a blank, which is the same stack with a layer of HfO₂, less this stack's. The learned potential is poor for open 4f shells, so it melted Lu in place of Yb, and only the DFT relaxation tells the two apart. There Yb is trivalent, with its 4f electrons held in the core, so their levels are left out of the gap. Our DFT code has no PAW file of Eu, Gd or Yb with 4f in the core, so VASP calculated these cells. The undoped ones are our DFT code's.", "check_against_measurements": "This method missed its check: for six elements, differences between mean shifts were 0.32 V off, where 0.25 was allowed and predicting no change gives 0.44. That supports a large change's direction, and not its size. The other quantities are unchecked. No measured shift was compared for Ba. No measured shift was compared for Yb.", "limits": "There is no silicon channel, gate metal or fixed charge, and the layer was put at the interface by hand. The potentials have no explicit long-range electrostatics. PET-MAD's energies favour large dipoles more than r²SCAN's do, so it probably exaggerates differences between layers. The slab's free faces can set its gap. The melt's height is fixed by an assumed volume for each oxide, which the added thickness mostly repeats.", "note": "This is one small glass. Its step scatters from glass to glass by 0.6 to 1.2 V, depending on the layer, so only the mean of many is a prediction. A state's shares are of its weight inside VASP's PAW spheres, and another division would give other shares.", "zero_of_the_shifts": "The blank only adds HfO₂ to HfO₂, which should shift nothing, yet its vacuum step lies 0.26 ± 0.05 V from that of the stack with no layer, for an unknown cause. So the zero of these shifts is unsure by about that much, and those from the blank were mostly more negative than the measured ones.", "threshold_shift_of_all_cells_V": {"mean": -0.688, "standard_error": 0.084, "cells": 128, "mean_from_the_stack_with_no_layer": -0.423}, "r2SCAN": {"vacuum_step_hafnia_less_silica_eV": -1.311, "slab_gap_eV": 4.259, "highest_filled_state_shares": {"O": 0.91, "Si": 0.0, "Hf": 0.05, "Yb": 0.03, "Ba": 0.01}, "lowest_empty_state_shares": {"O": 0.14, "Si": 0.0, "Hf": 0.86, "Yb": 0.0, "Ba": 0.0}, "threshold_shift_V": -0.369, "largest_force_left_eV_per_angstrom": 0.415, "dopants": {"Ba": {"effective_coordination_number": 6.56, "oxygen_bond_angstrom": 2.72, "share_of_its_oxygens_on_Si": 0.21, "share_of_its_oxygens_on_Hf": 0.79}, "Yb": {"effective_coordination_number": 4.75, "oxygen_bond_angstrom": 2.171, "share_of_its_oxygens_on_Si": 0.5, "share_of_its_oxygens_on_Hf": 0.54}}, "Si_O_Si_bridges": 41, "oxygens_on_one_Si": 14, "O_O_bonds": 0}, "structure_from_the_learned_potentials": {"cell_angstrom": [10.5, 10.5, 29.0], "elements": "O O Si O O Si O Si Si O O O Si O O O O O O O O O O Si O O O O O Si Si O Si Si O O O O Si O O O O Si Si O Si Si Si O O Si Si O Si O O O Si O O O Si O Si O O Si O O O Si O O Hf O O O Hf O Hf O O O O O O Hf O O Hf O O O O O Hf O Hf O Hf O Hf O Hf Hf O Hf Hf Hf O Hf O O Hf O O Hf O Hf O Hf O O O O O O O O Hf Hf O Hf O O O O Hf O Hf O O O O Yb Ba Yb O Yb O O Yb Ba O O O O Yb O O Yb O", "tags": "1011100100000111101111000110011001011110001000101000001011010010000110101212212112111221121111211222112222122221212121221122122111121112222112121111111111111111111", "positions_angstrom": [[6.847, 3.969, 9.736], [4.267, 9.809, 8.612], [2.59, 1.052, 11.622], [0.608, 4.621, 16.084], [5.599, 8.71, 12.733], [1.011, 0.326, 6.565], [6.202, 9.382, 6.692], [6.823, 9.827, 12.514], [4.406, 6.244, 7.033], [1.91, 1.123, 5.463], [3.037, 5.492, 7.424], [6.726, 3.792, 5.004], [10.164, 8.204, 6.452], [0.87, 6.19, 10.015], [7.97, 2.617, 11.651], [9.02, 2.308, 17.158], [9.692, 4.095, 10.333], [7.624, 4.59, 7.422], [2.215, 8.578, 9.787], [6.223, 0.816, 12.368], [2.615, 10.103, 12.381], [2.437, 0.706, 10.053], [8.337, 10.475, 7.682], [10.288, 6.881, 8.993], [7.386, 8.302, 8.73], [1.699, 3.904, 9.123], [7.626, 9.4, 11.127], [5.408, 3.419, 7.286], [9.9, 5.67, 7.987], [0.808, 7.205, 13.937], [6.092, 7.124, 12.793], [10.489, 1.35, 7.27], [3.357, 1.663, 5.99], [0.764, 4.557, 10.275], [8.288, 2.269, 6.35], [7.761, 9.715, 13.781], [7.54, 1.986, 14.323], [1.497, 4.258, 11.718], [7.718, 7.998, 10.316], [9.252, 4.658, 5.5], [2.946, 2.609, 7.271], [0.332, 9.541, 5.839], [6.852, 6.958, 11.298], [2.288, 4.052, 7.599], [7.985, 3.82, 6.032], [8.599, 2.178, 8.986], [8.288, 3.223, 10.192], [4.647, 9.438, 7.071], [2.718, 9.925, 9.116], [0.233, 6.815, 5.817], [1.908, 10.267, 7.789], [6.268, 4.406, 8.275], [8.918, 1.454, 7.588], [4.84, 5.424, 5.668], [10.093, 4.548, 14.785], [10.433, 8.205, 8.066], [1.317, 7.627, 15.404], [3.702, 2.174, 11.769], [7.622, 9.087, 7.345], [9.228, 7.371, 10.173], [4.16, 0.255, 6.218], [5.475, 5.844, 8.242], [6.892, 2.24, 12.86], [4.175, 7.852, 6.824], [10.364, 5.351, 6.455], [8.543, 8.26, 6.292], [1.026, 4.237, 6.598], [1.253, 3.131, 12.944], [6.996, 6.962, 14.178], [4.233, 2.712, 5.074], [2.831, 4.36, 19.996], [5.255, 3.833, 5.689], [6.288, 1.659, 17.632], [6.795, 0.797, 23.936], [4.32, 4.549, 18.62], [6.798, 4.297, 23.946], [1.544, 0.795, 23.936], [8.551, 10.139, 19.052], [2.839, 9.538, 23.567], [6.189, 4.179, 16.389], [6.919, 6.035, 19.833], [9.565, 2.545, 22.177], [3.036, 0.852, 19.969], [5.741, 6.121, 18.171], [10.381, 8.412, 13.339], [9.236, 7.797, 23.988], [6.843, 6.044, 21.984], [7.287, 2.602, 16.179], [5.645, 4.436, 20.225], [6.84, 9.547, 21.979], [1.421, 5.903, 19.925], [1.131, 2.216, 18.001], [0.627, 9.729, 18.167], [5.58, 7.755, 20.274], [6.844, 2.554, 21.982], [8.771, 7.041, 16.829], [9.343, 5.242, 17.356], [1.592, 6.041, 21.984], [2.842, 2.541, 23.57], [6.796, 7.798, 23.938], [6.89, 9.436, 19.858], [8.133, 7.665, 19.538], [8.091, 9.544, 23.563], [4.312, 9.54, 22.177], [0.178, 0.795, 22.463], [8.092, 2.543, 23.567], [3.253, 9.242, 18.69], [8.092, 6.044, 23.569], [2.84, 6.039, 23.572], [0.177, 7.794, 22.463], [3.985, 7.791, 23.994], [4.612, 0.759, 18.366], [3.99, 4.289, 23.996], [8.673, 4.439, 15.546], [5.426, 7.791, 22.466], [5.837, 9.418, 18.116], [4.314, 6.042, 22.184], [10.398, 0.828, 16.975], [1.543, 7.791, 23.939], [0.181, 4.294, 22.467], [3.08, 6.402, 18.695], [1.694, 9.785, 19.881], [9.236, 0.792, 23.988], [9.563, 9.545, 22.171], [9.233, 9.623, 16.459], [3.984, 0.786, 23.99], [1.594, 2.551, 21.983], [5.808, 0.62, 20.241], [0.336, 4.25, 20.327], [0.465, 0.901, 20.372], [4.576, 7.86, 18.241], [5.431, 4.294, 22.47], [0.426, 6.239, 18.157], [1.901, 2.501, 19.834], [3.797, 0.834, 16.528], [4.316, 2.544, 22.183], [1.59, 9.542, 21.98], [9.24, 4.292, 23.99], [5.426, 0.792, 22.464], [3.548, 4.658, 16.584], [9.468, 8.539, 18.188], [1.547, 4.294, 23.945], [0.676, 7.87, 20.278], [9.564, 6.044, 22.18], [10.196, 6.002, 14.057], [8.724, 8.285, 14.811], [3.239, 9.576, 14.833], [5.452, 5.826, 15.439], [2.018, 7.028, 12.9], [2.134, 6.215, 16.706], [4.899, 6.06, 13.142], [8.251, 4.827, 18.926], [4.008, 4.071, 12.518], [8.139, 2.266, 19.723], [3.727, 2.664, 18.39], [10.356, 3.401, 13.707], [2.504, 3.435, 13.957], [1.178, 1.705, 12.212], [1.387, 8.558, 11.649], [5.842, 3.431, 13.07], [1.116, 1.113, 15.549], [2.563, 2.56, 16.325], [4.165, 7.407, 16.306]]}, "structure_after_r2SCAN": {"cell_angstrom": [10.5, 10.5, 29.0], "elements": "O O Si O O Si O Si Si O O O Si O O O O O O O O O O Si O O O O O Si Si O Si Si O O O O Si O O O O Si Si O Si Si Si O O Si Si O Si O O O Si O O O Si O Si O O Si O O O Si O O Hf O O O Hf O Hf O O O O O O Hf O O Hf O O O O O Hf O Hf O Hf O Hf O Hf Hf O Hf Hf Hf O Hf O O Hf O O Hf O Hf O Hf O O O O O O O O Hf Hf O Hf O O O O Hf O Hf O O O O Yb Ba Yb O Yb O O Yb Ba O O O O Yb O O Yb O", "tags": "1011100100000111101111000110011001011110001000101000001011010010000110101212212112111221121111211222112222122221212121221122122111121112222112121111111111111111111", "positions_angstrom": [[6.869, 3.998, 9.739], [4.267, 9.809, 8.612], [3.042, 1.258, 11.497], [1.218, 4.848, 15.889], [5.934, 8.803, 12.867], [1.011, 0.326, 6.565], [6.202, 9.382, 6.692], [7.107, 9.941, 12.535], [4.406, 6.244, 7.033], [1.91, 1.123, 5.463], [3.037, 5.492, 7.424], [6.726, 3.792, 5.004], [10.164, 8.204, 6.452], [0.915, 6.18, 9.934], [8.053, 2.704, 11.633], [9.89, 2.384, 16.838], [9.744, 4.115, 10.294], [7.624, 4.59, 7.422], [2.18, 8.602, 9.789], [6.403, 0.898, 12.491], [3.33, 10.388, 12.326], [2.504, 0.678, 10.074], [8.337, 10.475, 7.682], [10.288, 6.881, 8.993], [7.386, 8.302, 8.73], [1.727, 3.868, 9.114], [7.757, 9.478, 11.083], [5.408, 3.419, 7.286], [9.9, 5.67, 7.987], [1.303, 7.296, 13.686], [6.42, 7.221, 12.817], [10.489, 1.35, 7.27], [3.357, 1.663, 5.99], [0.818, 4.585, 10.247], [8.288, 2.269, 6.35], [8.186, 9.884, 13.696], [7.942, 2.149, 14.27], [1.587, 4.313, 11.669], [7.791, 8.056, 10.289], [9.252, 4.658, 5.5], [2.946, 2.609, 7.271], [0.332, 9.541, 5.839], [6.911, 7.033, 11.242], [2.288, 4.052, 7.599], [7.985, 3.82, 6.032], [8.599, 2.178, 8.986], [8.339, 3.27, 10.159], [4.647, 9.438, 7.071], [2.726, 9.914, 9.09], [0.233, 6.815, 5.817], [1.908, 10.267, 7.789], [6.268, 4.406, 8.275], [8.918, 1.454, 7.588], [4.84, 5.424, 5.668], [10.623, 4.674, 14.666], [10.433, 8.205, 8.066], [1.951, 7.633, 15.124], [4.025, 2.498, 11.368], [7.622, 9.087, 7.345], [9.243, 7.352, 10.16], [4.16, 0.255, 6.218], [5.475, 5.844, 8.242], [7.088, 2.337, 12.911], [4.175, 7.852, 6.824], [10.364, 5.351, 6.455], [8.543, 8.26, 6.292], [1.026, 4.237, 6.598], [1.605, 3.19, 12.888], [7.512, 7.026, 14.045], [4.233, 2.712, 5.074], [3.742, 4.506, 19.608], [5.255, 3.833, 5.689], [7.245, 1.684, 17.527], [7.785, 0.962, 23.607], [5.302, 4.636, 18.25], [7.788, 4.462, 23.617], [2.534, 0.96, 23.608], [9.518, 10.267, 18.802], [3.83, 9.702, 23.239], [6.725, 4.144, 16.555], [7.801, 6.219, 19.535], [10.556, 2.71, 21.848], [3.958, 1.012, 19.691], [6.652, 6.314, 17.818], [10.79, 8.539, 13.288], [10.227, 7.962, 23.66], [7.834, 6.208, 21.655], [8.046, 2.747, 16.114], [6.527, 4.636, 19.908], [7.83, 9.712, 21.65], [2.372, 6.067, 19.623], [2.048, 2.341, 17.686], [1.576, 9.87, 17.85], [6.507, 7.911, 19.966], [7.834, 2.718, 21.653], [9.526, 7.256, 16.626], [10.168, 5.517, 17.203], [2.582, 6.206, 21.655], [3.832, 2.706, 23.241], [7.786, 7.963, 23.609], [7.824, 9.581, 19.532], [9.062, 7.799, 19.26], [9.082, 9.708, 23.234], [5.302, 9.704, 21.848], [1.168, 0.96, 22.134], [9.083, 2.708, 23.238], [4.199, 9.441, 18.403], [9.082, 6.209, 23.24], [3.831, 6.204, 23.243], [1.167, 7.959, 22.134], [4.976, 7.956, 23.666], [5.502, 0.855, 18.13], [4.98, 4.454, 23.667], [9.225, 4.677, 15.51], [6.416, 7.956, 22.138], [6.761, 9.514, 17.809], [5.305, 6.206, 21.855], [11.297, 0.944, 16.69], [2.534, 7.956, 23.61], [1.171, 4.459, 22.138], [3.97, 6.575, 18.394], [2.627, 9.954, 19.575], [10.227, 0.956, 23.659], [10.554, 9.71, 21.842], [10.125, 9.769, 16.218], [4.975, 0.951, 23.661], [2.585, 2.716, 21.654], [6.726, 0.727, 19.967], [1.278, 4.416, 19.998], [1.404, 1.062, 20.051], [5.449, 7.998, 17.945], [6.421, 4.458, 22.142], [1.256, 6.536, 17.926], [2.846, 2.662, 19.504], [4.747, 0.962, 16.268], [5.307, 2.708, 21.854], [2.58, 9.707, 21.652], [10.23, 4.457, 23.661], [6.416, 0.956, 22.136], [4.286, 4.779, 16.253], [10.425, 8.678, 17.932], [2.538, 4.459, 23.616], [1.635, 8.054, 19.992], [10.555, 6.209, 21.851], [10.783, 6.011, 13.755], [9.202, 8.484, 14.722], [3.907, 9.682, 14.716], [6.133, 5.79, 15.375], [2.425, 7.34, 12.545], [2.927, 6.363, 16.424], [5.266, 6.158, 13.233], [9.111, 4.943, 18.718], [4.359, 4.294, 12.379], [9.196, 2.373, 19.465], [4.642, 2.773, 18.096], [10.757, 3.346, 13.775], [2.922, 3.593, 13.775], [1.61, 1.746, 12.198], [1.748, 9.129, 11.7], [6.019, 3.505, 13.228], [2.025, 1.186, 15.268], [3.48, 2.632, 16.035], [4.916, 7.504, 16.057]]}, "run_times": ["melt and quench of 2 cells with the learned potential PET-MAD, 64 runs (163 atoms): 3,443 to 9,035 s each on 4 vCPUs (AMD EPYC, Intel Xeon).", "r²SCAN relaxation in VASP, 128 runs (163 atoms): 1,469 to 5,126 s each on 16 vCPUs (AMD EPYC, Intel Xeon).", "HSE06 single point in VASP, 4 runs (163 atoms): 1,320 to 2,649 s each on 16 vCPUs (AMD EPYC, Intel Xeon)."]}